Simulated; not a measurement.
{"formula": "Cu2ZnSiSe4", "space_group": "I-4", "property": "phonon spectrum", "method": {"name": "harmonic phonons by finite displacements in r²SCAN", "program": "The DFT code for the forces and phonopy 4.13 for the interpolation, with our own scripts for the force constants and sums", "known_error": "In our tests of r²SCAN on insulators without moments, the highest optical frequency at Γ, without any longitudinal shift, was typically 1.3% from the measured one (91 crystals) and the entropy at 298 K 1.2% (62), with nine in ten within about 6 and 4%, but one soft polar mode was 30% too low."}, "notes": ["The force constants are from frozen waves at 4 distinct wavevectors, on a superlattice that is at least 11 Å across.", "The LO–TO splitting is from Born charges and ε∞ found by perturbation theory with r²SCAN.", "The optical frequencies at Γ are without the shift of the longitudinal modes.", "The sums over the modes are given whether or not the crystal survives to each temperature, and leave out anharmonicity and thermal expansion.", "An instability between the calculated wavevectors could be missed, as could a weak one to a uniform strain.", "The Debye temperature is that of a Debye spectrum with the same mean frequency, and can lie far from the usual one, which rests on the sound waves.", "The dispersion's lines are in the reciprocal axes of the conventional cell, and run from Γ up to the wave that doubles the primitive cell. A point with * is interpolated, which is least sure for the lowest branches, and can make a real mode imaginary. At ζ = 0 the longitudinal modes have their shift for that direction.", "Wavevectors q are in the reciprocal axes of the conventional cell.", "The remaining notes are on the crystal's structure and ground state.", "r²SCAN puts Cu's and Ag's filled d levels too high, so such a compound's gap is typically 0.6 to 1.1 eV too narrow, and can close."], "structure": {"cell": {"a": 5.56, "c": 10.938}, "sites": [["Cu", "2a", 0, 0, 0], ["Cu", "2c", 0, 0.5, 0.25], ["Zn", "2b", 0, 0, 0.5], ["Si", "2d", 0, 0.5, 0.75], ["Se", "8g", 0.2368, 0.2553, 0.8709]], "relaxed_in": "r²SCAN", "starting_structure": "a calculated one from the Materials Project"}, "values": {"has_imaginary_modes": false, "highest_frequency_cm-1": 406, "optical_frequencies_at_gamma_cm-1": [62, 62, 81, 98, 104, 104, 153, 153, 175, 180, 183, 188, 193, 193, 213, 215, 215, 230, 383, 383, 389], "highest_longitudinal_frequency_at_gamma_cm-1": 405, "frequencies_at_zone_boundary_cm-1": {"q = (1/2, 1/2, 0)": [52, 55, 59, 60, 62, 72, 92, 94, 140, 141, 154, 163, 175, 187, 188, 191, 204, 209, 215, 223, 225, 391, 396, 406], "q = (0, 0, 1)": [55, 55, 62, 62, 67, 83, 88, 88, 122, 132, 157, 157, 180, 190, 190, 199, 202, 208, 217, 217, 227, 396, 396, 406], "q = (1/2, 0, 1/2)": [57, 58, 67, 70, 72, 91, 99, 100, 127, 129, 147, 155, 182, 184, 190, 196, 197, 206, 217, 225, 227, 379, 393, 402]}, "dispersion_cm-1": {"(ζ, 0, 0)": {"ζ = 0": [0, 0, 0, 62, 62, 81, 98, 104, 105, 153, 157, 175, 180, 183, 188, 193, 194, 213, 215, 222, 230, 383, 389, 400], "ζ = 1/4*": [37, 40, 61, 63, 66, 78, 95, 103, 104, 149, 151, 171, 181, 183, 187, 194, 197, 209, 216, 224, 229, 383, 387, 400], "ζ = 1/2*": [58, 62, 62, 66, 78, 93, 95, 101, 117, 138, 145, 158, 178, 185, 192, 195, 196, 207, 216, 225, 227, 381, 393, 400], "ζ = 3/4*": [58, 61, 62, 67, 71, 85, 89, 95, 126, 138, 149, 153, 182, 183, 192, 196, 200, 208, 217, 222, 224, 392, 397, 398], "ζ = 1": [55, 55, 62, 62, 67, 83, 88, 88, 122, 132, 157, 157, 180, 190, 190, 199, 202, 208, 217, 217, 227, 396, 396, 406]}, "(ζ, ζ, 0)": {"ζ = 0": [0, 0, 0, 62, 62, 81, 98, 104, 105, 153, 157, 175, 180, 183, 188, 193, 194, 213, 215, 222, 230, 383, 389, 400], "ζ = 1/8*": [24, 29, 47, 61, 66, 79, 96, 100, 106, 151, 153, 173, 182, 182, 186, 194, 196, 210, 216, 222, 230, 386, 387, 399], "ζ = 1/4*": [43, 54, 60, 67, 75, 84, 89, 95, 108, 144, 153, 169, 179, 184, 189, 193, 198, 208, 219, 222, 228, 385, 394, 396], "ζ = 3/8*": [54, 56, 61, 64, 67, 76, 88, 96, 123, 146, 154, 164, 176, 186, 190, 192, 200, 208, 219, 222, 225, 390, 394, 402], "ζ = 1/2": [52, 55, 59, 60, 62, 72, 92, 94, 140, 141, 154, 163, 175, 187, 188, 191, 204, 209, 215, 223, 225, 391, 396, 406]}, "(0, 0, ζ)": {"ζ = 0": [0, 0, 0, 62, 62, 81, 98, 104, 104, 153, 153, 180, 180, 183, 193, 193, 194, 213, 215, 215, 234, 383, 383, 405], "ζ = 1/4*": [19, 19, 33, 62, 62, 79, 97, 102, 102, 154, 154, 175, 182, 183, 193, 193, 195, 213, 216, 216, 233, 385, 385, 405], "ζ = 1/2*": [36, 36, 62, 62, 62, 75, 96, 97, 97, 156, 156, 164, 181, 188, 192, 192, 198, 213, 216, 216, 231, 390, 390, 405], "ζ = 3/4*": [50, 50, 62, 62, 68, 81, 91, 91, 105, 148, 157, 157, 180, 190, 190, 195, 200, 211, 216, 216, 228, 394, 394, 405], "ζ = 1": [55, 55, 62, 62, 67, 83, 88, 88, 122, 132, 157, 157, 180, 190, 190, 199, 202, 208, 217, 217, 227, 396, 396, 406]}}, "density_of_states": {"bin_width_cm-1": 25, "percent_of_modes": [0, 2, 18, 12, 3, 7, 7, 20, 15, 3, 0, 0, 0, 0, 0, 9, 3]}, "mean_frequency_cm-1": 173, "mean_frequency_by_element_cm-1": {"Cu": 118, "Zn": 145, "Si": 347, "Se": 164}, "debye_temperature_of_the_mean_frequency_K": 332, "widest_gap_cm-1": 145, "branch_groups": [{"branches": 21, "range_cm-1": [0, 234], "kinetic_energy_percent": {"Se": 55, "Cu": 29, "Zn": 14}}, {"branches": 3, "range_cm-1": [379, 406], "kinetic_energy_percent": {"Si": 84, "Se": 16}}], "zero_point_energy_meV_per_atom": 32.2, "vibrational_free_energy_meV_per_atom": {"50 K": 31, "100 K": 27, "200 K": 7, "298 K": -25, "600 K": -162, "1000 K": -404}, "vibrational_entropy_J_per_K_mol_atoms": {"50 K": 4.5, "100 K": 12.7, "200 K": 25.8, "298 K": 34.8, "600 K": 51.5, "1000 K": 64.1}, "isochoric_heat_capacity_J_per_K_mol_atoms": {"50 K": 8.1, "100 K": 15.7, "200 K": 21.4, "298 K": 23.2, "600 K": 24.5, "1000 K": 24.8}, "isochoric_specific_heat_at_298_K_J_per_g_K": 0.346, "mean_on_site_force_constant_N_per_m": {"Cu": 63, "Zn": 99, "Si": 218, "Se": 151}, "rms_displacement_along_one_axis_at_298_K_Å": {"Cu": 0.127, "Zn": 0.112, "Si": 0.088, "Se": 0.094}, "rms_displacement_along_one_axis_at_0_K_Å": {"Cu": 0.053, "Zn": 0.049, "Si": 0.048, "Se": 0.042}, "rms_displacement_by_axis_at_298_K_Å": {"Cu": {"c": 0.126, "perpendicular to c": 0.128}, "Zn": {"c": 0.111, "perpendicular to c": 0.113}, "Si": {"c": 0.087, "perpendicular to c": 0.089}, "Se": {"c": 0.095, "perpendicular to c": 0.094}}}, "ground_state": {"method": "r²SCAN", "program": "dft", "energy_above_hull_meV_per_atom": 0, "magnetic_order": "none"}, "notes_on_the_results": {"notes": ["The zone's boundary is listed only where a wave doubles the cell. The softest mode there has 45% of its kinetic energy on Se, 38% on Cu and 17% on Zn, and moves the atoms mostly perpendicular to c. Cu moves furthest."]}, "run_times": {"this_property": ["r²SCAN single point, 15 runs (8 atoms, 128 k-points): 17 to 42 s each on 4 vCPUs (AMD EPYC), summing to 7.8 min.", "r²SCAN single point, 44 runs (16 atoms, 64 k-points): 16 to 26 s each on 16 vCPUs (AMD EPYC), summing to 15 min.", "r²SCAN DFPT permittivity and Born charges with their ground state (8 atoms, 128 k-points, 432-point k-mesh for the density and further k-points of its own for the field's response): 58 s on 16 vCPUs (AMD EPYC).", "phonopy, phonon spectrum and thermal properties from given force constants (8 atoms): 4 s on 4 vCPUs (AMD EPYC).", "phonopy, phonon density of states from given force constants (8 atoms): 3 s on 4 vCPUs (AMD EPYC).", "phonopy, phonon dispersion from given force constants (8 atoms): 2 s on 4 vCPUs (AMD EPYC).", "Together these used 4.9 vCPU-hours."]}}